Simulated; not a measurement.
{"formula": "ZnInPS", "space_group": "R3m", "property": "point defect", "of": {"defect": "Zn vacancy"}, "method": {"name": "HSE06 supercell at one k-point, with the atoms held where r²SCAN left them after a search in PBEsol, and corrected for its size", "program": "VASP 6.6.1, with our DFT code for the band gap and the permittivities, and pydefect 0.10.1 for the correction", "known_error": "This sort of defect wasn't checked systematically, but donors' levels deeper than 0.1 eV were 0.3 eV from measured ones on average, and anion vacancies' 0.5 eV; it binds localised holes less deeply than our study in r²SCAN, by up to 2 eV in the widest gaps."}, "notes": ["Charges from +2 to −2 were calculated, in a supercell of 48 atoms whose images lie 10.6 Å apart. There, at one mean-value k-point, away from Γ, VASP relaxed 19 defect structures with PBEsol, and then, with r²SCAN, the best at each charge that the defect held. A relaxation stops, often at its first step in the second functional, once it is predicted to gain under 4 meV more in the first or 8 meV in the second, and that gain is counted. One that runs out of steps may have up to 50 meV left. The size correction (after Kumagai and Oba) uses a static permittivity of 10.3 to 11.5 by axis.", "At a charge of 0 or above, the vacancy's holes can bond the anions around it in many ways. So further starting structures brought those anions together, or moved one towards the empty site. The most promising new structures, if any, were also relaxed in r²SCAN, and count where it finds them clearly lower. A still lower one isn't ruled out.", "The remaining notes are on the crystal's structure and ground state.", "The gap in r²SCAN is typically 20 to 30% too narrow, by our tests."], "caution": "Some of these results are doubtful; see the notes after them.", "values": {"host_band_gap_eV": 1.69, "stable_charges": [0, -1, -2], "further_charges_may_be_stable": true, "transition_levels": [{"charges": "0/-1", "above_valence_band_eV": null, "below_conduction_band_eV": null}, {"charges": "-1/-2", "above_valence_band_eV": 0.61, "below_conduction_band_eV": 1.08}]}, "structure": {"cell": {"a": 4.033, "c": 19.538}, "sites": [["Zn", "3a", 0, 0, 0], ["In", "3a", 0, 0, 0.4977], ["P", "3a", 0, 0, 0.1196], ["S", "3a", 0, 0, 0.6279]], "relaxed_in": "r²SCAN", "starting_structure": "a calculated one from the Alexandria database"}, "ground_state": {"method": "r²SCAN", "program": "our DFT code", "energy_above_hull_meV_per_atom": 67, "magnetic_order": "none"}, "notes_on_the_results": {"notes": ["VASP then ran HSE06 on two of the defect's structures and on the perfect cell, with the atoms held. Those are the states that were stable in r²SCAN or might become so, and the hybrid hasn't tested any other charge. The valence-band top is the perfect cell's highest level, moved by r²SCAN's step from its k-point to the true top, and the gap of 1.7 eV is HSE06's by our DFT code.", "As the Fermi level rises through the gap, the defect's charge goes from 0 to −1, then −2. (0/−1) isn't settled: at a charge of 0, a further hole may well be held like the one before it, but this method can't show by how much. (−1/−2) lies 0.61 eV above the valence-band top and 1.08 eV below the conduction-band bottom. It isn't known whether the defect can turn positive.", "Counting from the valence-band top, the study from r²SCAN's energies, in the same gap, has (0/−1) not settled; (−1/−2) at 0.73 eV. That study's energy at a charge of −1 isn't plain r²SCAN's, whose self-interaction tends to spread a carrier. The trapped hole's energy is taken from its orbital, as calculated in the same structure without that carrier.", "At a charge of −2, its nearest P (at first 2.34 Å away) moves about 0.25 Å inwards, and its 3 nearest S (at first 2.45 Å away) move about 0.15 Å outwards. At a charge of −1, with one unpaired electron and 73% of the atoms' spin on one P, its nearest P (at first 2.34 Å away) moves about 0.2 Å outwards, and its 3 nearest S (at first 2.45 Å away) move about 0.1 Å outwards.", "With self-interaction taken out, the study in r²SCAN traps a hole 0.73 eV from the valence-band top, at a charge of −1. Methods can differ by half an eV or more on such a carrier, even on one structure.", "The study in r²SCAN has these doubts, which the hybrid hasn't tested. With the Fermi level at the valence-band top, In on Zn's site and a distant vacancy of In together cost 1.6 eV less, so there this vacancy may turn into such a pair."]}, "run_times": {"this_property": ["Our DFT code, r²SCAN single point (4 atoms, 108 k-points): 3 s on 4 vCPUs (AMD EPYC).", "Our DFT code, HSE06 single point (4 atoms, 196 k-points): 11 s on 16 vCPUs (AMD EPYC).", "Our DFT code, r²SCAN single point with band energies (4 atoms, 196 k-points, bands at 4 k-points): 3 s on 4 vCPUs (AMD EPYC).", "Our DFT code, r²SCAN DFPT Γ-point phonons, permittivity and Born charges with their ground state (4 atoms, 256 k-points, 864-point k-mesh for the density and further k-points of its own for the field's response): 21 s on 16 vCPUs (AMD EPYC).", "pydefect, finite-size charge corrections, 23 runs: 1 to 4 s each on 4 vCPUs, summing to 57 s.", "Its runs, timed or not, include those on the perfect crystal, and the semilocal search for the defect's structures."]}}